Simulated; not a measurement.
{"formula": "K2Hg3Sn2S8", "space_group": "Aea2", "property": "relaxed structure and ground state", "method": {"name": "revPBE+D3", "program": "dft", "in_general": "The crystal is relaxed with density functional theory in a plane-wave PAW code, using revPBE+D3, with spin. That is revPBE, a GGA functional, with the D3(BJ) correction for dispersion forces. DFT starts from a learned potential's guess (PET-MAD or PET-OMat) where that lies near the starting structure, and from the starting structure too where the guess goes far. A few collinear magnetic orders are tried wherever a moment survives, and the relaxation keeps the starting symmetry unless such an order lowers it. All this is at 0 K, for perfectly ordered crystals, without zero-point energy, spin–orbit coupling or a Hubbard U."}, "structure": {"cell": {"a": 19.568, "b": 9.905, "c": 8.244}, "sites": [["K", "8b", 0.119, 0.2094, 0], ["Hg", "4a", 0, 0, 0.3465], ["Hg", "8b", 0.2422, 0.4611, 0.1889], ["Sn", "8b", 0.1306, 0.2179, 0.5044], ["S", "8b", 0.0274, 0.2344, 0.3392], ["S", "8b", 0.1202, 0.0136, 0.665], ["S", "8b", 0.1339, 0.4216, 0.6665], ["S", "8b", 0.2319, 0.2123, 0.3479]], "relaxed_in": "revPBE+D3", "starting_structure": "a measured one from the Crystallography Open Database", "before_relaxation": {"space_group": "Aea2", "cell": {"a": 19.563, "b": 9.853, "c": 8.467}, "sites": [["K", "8b", 0.1163, 0.2066, 0], ["Hg", "4a", 0, 0, 0.3543], ["Hg", "8b", 0.2452, 0.4607, 0.1953], ["Sn", "8b", 0.1332, 0.215, 0.5071], ["S", "8b", 0.0308, 0.2302, 0.3483], ["S", "8b", 0.125, 0.0108, 0.6609], ["S", "8b", 0.1328, 0.4167, 0.665], ["S", "8b", 0.233, 0.2126, 0.3537]]}}, "values": {"volume_Å3_per_atom": 26.63, "density_g_per_cm3": 4.88, "formation_energy_eV_per_atom": -0.57, "band_gap_eV": 1.23, "least_direct_gap_eV": 1.87, "magnetic_order": "none"}, "measured": ["Measured at an unlisted temperature: a = 19.563 Å, b = 9.853 Å and c = 8.467 Å (Liao et al., Journal of the American Chemical Society, 2003; COD 4114010). The relaxed volume is 2.1% smaller. In the measured cell, the relaxed fractional coordinates put every atom within 0.12 Å of its measured place."], "notes_on_the_results": {"notes": ["Relaxed K₂Hg₃Sn₂S₈: space group Aea2, 30 atoms in the primitive cell, 26.63 Å³ per atom, 4.88 g/cm³", "Neighbours: K has 8 S at 3.18 to 3.62 Å [KS₈ triangular dodecahedron]. Hg1 has 4 S (2 at 2.38 and 2 at 3.11 Å, the nearest two 177° apart) [HgS₄, with angles of 86, 92, 123 and 177°; 2 more S at 3.53 Å]. Hg2 has 4 S (2 at 2.45 to 2.46 and 2 at 2.80 to 2.86 Å, the nearest two 171° apart) [HgS₄, with angles of 88 to 171°]. Sn has 4 S at 2.37 to 2.44 Å [SnS₄ tetrahedron, angles 106 to 113°]. S1 and S2 have 1 Hg at 2.38 to 2.45 Å, 1 Sn at 2.43 to 2.44 Å (Hg–S–Sn 96 to 98°) and 2 K at 3.20 to 3.37 Å. S3 has 1 Sn at 2.42 Å, 2 Hg at 2.46 and 3.11 Å and 2 K at 3.18 and 3.47 Å. S4 has 1 Sn at 2.37 Å, 2 Hg at 2.80 and 2.86 Å and 2 K at 3.18 and 3.62 Å. The shortest Hg–Sn distance is 3.59 Å and K–Hg 3.80 Å.", "Formation energy: −0.570 eV per atom, from bcc K (space group Im-3m), bcc Hg (space group Im-3m; revPBE+D3 puts this form 12 meV per atom lower than α-Hg), white Sn (space group I4_1/amd; revPBE+D3 puts this form 96 meV per atom lower than grey Sn) and orthorhombic S₈ (space group Fddd).", "Magnetism: no moments survive from a start with parallel spins.", "Band gap (revPBE+D3): 1.23 eV, indirect, from the zone-boundary point k = (0, 1, 0) to Γ. The least direct gap is 1.87 eV, at Γ. Here k is in the reciprocal axes of the conventional cell."]}, "run_times": {"this_calculation": ["revPBE+D3 single point, 2 runs (30 atoms): 78 s (50 k-points) and 91 s (16 k-points, spin-polarised) on 4 vCPUs (AMD EPYC).", "revPBE+D3 relaxation (30 atoms, 16 k-points, 7 steps): 19 s on 16 vCPUs (AMD EPYC).", "revPBE+D3 single point with band energies (30 atoms, 16 k-points, bands at 35 k-points): 99 s on 16 vCPUs (Intel Xeon).", "revPBE+D3 single point with band energies (30 atoms, 16 k-points, bands at 8 k-points): 32 s on 4 vCPUs (AMD EPYC).", "s-dftd3, D3 dispersion energies at several volumes (30 atoms): 1 s on 4 vCPUs (AMD EPYC).", "Together these used 45 vCPU-minutes."]}}